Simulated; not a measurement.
{"formula": "CaB2C2", "space_group": "I4/mcm", "property": "point defect", "of": {"defect": "interstitial B"}, "method": {"name": "DD-RSH-CAM supercell at one k-point, with the atoms held where r²SCAN left them after a search in PBEsol, and corrected for its size", "program": "VASP 6.6.1, with our DFT code for the band gap and the permittivities, and pydefect 0.10.1 for the correction", "known_error": "This sort of defect wasn't checked systematically, but donors' levels deeper than 0.1 eV were 0.4 eV from measured ones on average, and anion vacancies' 0.2 eV."}, "notes": ["Charges from +3 to +1 were calculated, in a supercell of 80 atoms whose images lie 10.6 Å apart. There, at one mean-value k-point, away from Γ, VASP relaxed six defect structures with PBEsol, and then, with r²SCAN, the best at each charge that the defect held. A relaxation stops, often at its first step in the second functional, once it is predicted to gain under 4 meV more in the first or 8 meV in the second, and that gain is counted. One that runs out of steps may have up to 50 meV left. The size correction (after Kumagai and Oba) uses a static permittivity of 16 to 20 by axis.", "Only its likeliest places were calculated, so a lower one may have been missed. Only the nearest neighbours are listed, so longer bonds may be left out."], "caution": "Some of these results are doubtful; see the notes after them.", "values": {"host_band_gap_eV": 0.94, "stable_charges": null, "transition_levels": [{"charges": "+3/+1", "above_valence_band_eV": null, "below_conduction_band_eV": null}, {"charges": "+1/0", "above_valence_band_eV": null, "below_conduction_band_eV": null}]}, "structure": {"cell": {"a": 5.346, "c": 7.391}, "sites": [["Ca", "4a", 0, 0, 0.25], ["B", "8h", 0.1385, 0.6385, 0], ["C", "8h", 0.3404, 0.8404, 0]], "relaxed_in": "r²SCAN", "starting_structure": "a calculated one from the Materials Project"}, "ground_state": {"method": "r²SCAN", "program": "our DFT code", "energy_above_hull_meV_per_atom": 0, "magnetic_order": "none"}, "notes_on_the_results": {"notes": ["VASP then ran DD-RSH-CAM on two of the defect's structures and on the perfect cell, with the atoms held. Those are the states that were stable in r²SCAN or might become so, and the hybrid hasn't tested any other charge. The valence-band top is the perfect cell's highest level, moved by r²SCAN's step from its k-point to the true top, and the gap of 0.9 eV is DD-RSH-CAM's by our DFT code. DD-RSH-CAM's share of exact exchange falls from 100% at short range to 8% at long range, which is the inverse of the crystal's electronic permittivity, and is half way between at 0.4 Å.", "The study in r²SCAN has these doubts. No charge more negative than +1 was calculated. The defect may rearrange again to take more carriers, so which of those are stable isn't known. The hybrid ran only on its structures, so a level beside a charge of 0 isn't settled here either.", "A carrier is widely spread in the hybrid. In so small a cell its exchange with itself and the size correction then make its level too deep, so that isn't settled.", "As the Fermi level rises through the gap, the defect's charge seems to go from +3 to +1, then 0. (+3/+1) isn't settled, and came out 0.57 eV above the valence-band top and 0.37 eV below the conduction-band bottom. It takes more than one electron at once (negative U), and there the charge +2 lies 0.15 eV higher by a hydrogen-like estimate. (+1/0) is shallow: no supercell had that charge, and a hydrogen-like model with a calculated band mass of 0.64 free-electron masses binds it by roughly 0.025 eV. No negative state was found to be stable in the gap.", "Counting from the valence-band top, the study from r²SCAN's energies, in HSE06's gap of 1.0 eV, has (+3/+1) at 0.67 eV; (+1/0) shallow, about 0.025 eV from the conduction-band bottom by a hydrogen-like model. That puts (+3/+1) 0.33 eV below HSE06's conduction-band bottom. Not all of that study's levels are settled.", "At a charge of +3, it has 4 C at 1.79 Å and 4 B at 1.98 Å. At a charge of +1, it has 3 C at 1.67 to 1.73 Å and 2 B at 1.72 to 1.88 Å, and one C atom has moved 0.8 Å towards it.", "At a charge of +1 a carrier has a wide orbital, which in so small a cell gains up to 0.16 eV too much by exchange with itself, so it may be bound that much less.", "No run was made at a charge of 0, so a deeper state there isn't ruled out. No run was made at a negative charge, since the search stops where PBEsol shows no level of the defect's own for more electrons, so such a state isn't ruled out.", "The remaining notes are on the crystal's structure and ground state.", "At its size, the gap in r²SCAN is typically 20 to 40% too narrow, by our tests, and can be under half the real one."]}, "run_times": {"this_property": ["Our DFT code, r²SCAN DFPT permittivity and Born charges with their ground state (10 atoms, 192 k-points, 9×9×9 k-mesh for the density and further k-points of its own for the field's response): 20 s on 16 vCPUs (AMD EPYC).", "Our DFT code, RPA@r²SCAN dielectric matrix at one q-point with its ground state (10 atoms, 4 k-points, 948 empty bands, 150 eV screening cutoff): 11 s on 16 vCPUs (AMD EPYC).", "Our DFT code, DD-RSH-CAM single point (10 atoms, 5×5×5 k-mesh): 14 s on 16 vCPUs (AMD EPYC).", "Our DFT code, DD-RSH-CAM's screened stand-in single point with band energies (10 atoms, 5×5×5 k-mesh, bands at 6 k-points): 55 s on 16 vCPUs (AMD EPYC).", "Our DFT code, r²SCAN single point (10 atoms, 5×5×5 k-mesh): 6 s on 4 vCPUs (AMD EPYC).", "Our DFT code, HSE06 single point with band energies (10 atoms, 5×5×5 k-mesh, bands at 6 k-points): 40 s on 16 vCPUs (AMD EPYC).", "Our DFT code, r²SCAN single point with band energies (10 atoms, 6×6×6 k-mesh, bands at 4 k-points): 8 s on 4 vCPUs (AMD EPYC).", "Our DFT code, r²SCAN DFPT Γ-point phonons, permittivity and Born charges with their ground state (10 atoms, 192 k-points, 9×9×9 k-mesh for the density and further k-points of its own for the field's response): 22 s on 16 vCPUs (AMD EPYC).", "pydefect, finite-size charge corrections, 10 runs: 2 to 3 s each on 4 vCPUs (AMD EPYC), summing to 21 s.", "Its runs, timed or not, include those on the perfect crystal, and the semilocal search for the defect's structures."]}}